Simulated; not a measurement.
{"formula": "NdOs2", "space_group": "P6_3/mmc", "property": "orbital make-up of the electronic states", "method": {"name": "r²SCAN, with Löwdin's projections of the states", "program": "our DFT code", "known_error": "In our tests on 61 crystals, our DFT code and VASP agreed within 0.05 eV on a centre and 1 point on a share nine times in ten, but another choice of orbitals often changes a share by 10 to 60% of itself, and typically moves a centre by 0.1 eV, or by 0.3 for an early metal's d and 0.7 for a metal's p."}, "notes": ["Our DFT code projects the states on free atoms' orbitals, made orthogonal by Löwdin's method, and our own script averages over energy, so counts and shares are approximate.", "A shell's centre is the mean energy of the middle 80% of its filled states, over all its element's atoms, and its marks are the means around their 10% and 90% points. Its count includes its share of the bonds, so a formally empty shell has one too.", "Energies are from the Fermi level, and states are counted down to −12 eV, or −17 for Nd 5d. A shell may have gaps between its marks, so its centre is a mean and needn't be a level. Weight in a distant band can pull a mark far out, and the centre too.", "Densities of states are of both spins, and are converged to about 5%, except beside narrow peaks and in dips. Those at the Fermi level are averaged over about 0.1 eV, so beside a steep edge they take in its tail.", "The rest of the states lies in shells that aren't named, such as most elements' outer s, or in no orbital, as between the atoms. Most metals' empty p shells aren't projected on, so their neighbours' counts and shares take in part of that weight.", "The d shell of Nd is wide enough to take in part of the neighbours' states, so its weight in the filled states and at the Fermi level can be too high.", "These states are calculated without spin–orbit coupling, which would split Os 5d.", "The remaining notes are on the crystal's structure and ground state.", "Nd is calculated as trivalent, with its 4f electrons held in the core, so their moment and levels are left out. Its PAW file is pslibrary's, regenerated with an added f projector that was set by agreement with VASP.", "The ground state's values with spin–orbit coupling are our DFT code's without it, plus the changes that VASP finds in r²SCAN, since our DFT code can't add it with our PAW files that hold 4f electrons in the core."], "caution": "The crystal's structure or ground state is in some doubt; see the notes after the results.", "values": {"filled_shells": {"Nd 5d": {"electrons_per_atom": 2.3, "centre_eV": -2.69, "lower_mark_eV": -5.2, "upper_mark_eV": -0.6}, "Os 5d": {"electrons_per_atom": 6.9, "centre_eV": -2.77, "lower_mark_eV": -4.9, "upper_mark_eV": -0.6}}, "states_at_the_fermi_level_per_eV_per_atom": 0.98, "mean_states_per_eV_per_atom_in_ranges_from_the_fermi_level": {"−1.5 to 0 eV": 0.97, "−0.3 to 0 eV": 0.91, "0 to 0.3 eV": 0.87, "0 to 1.5 eV": 0.83}, "shares_at_the_fermi_level_percent": {"Os 5d": 79, "Nd 5d": 13, "the rest": 8}, "states_at_the_fermi_level_per_eV_per_atom_of_its_element": {"Nd 5d": 0.39, "Os 5d": 1.16}}, "structure": {"cell": {"a": 5.327, "c": 9.146}, "sites": [["Nd", "4f", "1/3", "2/3", 0.0648], ["Os", "2a", 0, 0, 0], ["Os", "6h", 0.8305, 0.661, 0.25]], "relaxed_in": "r²SCAN", "starting_structure": "a calculated one from the Materials Project"}, "ground_state": {"method": "r²SCAN", "program": "our DFT code", "energy_above_hull_meV_per_atom": 0, "magnetic_order_without_4f_moments": "none"}, "notes_on_the_results": {"notes": ["Within 1.5 eV of the Fermi level the density of states, per eV and atom and averaged over about 0.1 eV, is highest (1.41) at +1.30 eV. Within 1.5 eV of the Fermi level it is lowest (0.32) at +0.85 eV.", "The remaining notes are on the crystal's structure and ground state.", "Learned potentials relaxed some other structures of this formula and put them higher, and DFT didn't calculate them, so one may still be lower."]}, "run_times": {"this_property": ["Our DFT code, r²SCAN single point with density of states (12 atoms, 256 k-points, 1,372-point k-mesh for the density of states): 19 s on 16 vCPUs (AMD EPYC)."]}}